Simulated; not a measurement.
{"formula": "NaNdTe2", "space_group": "R-3m", "property": "refractive index and optical absorption", "method": {"name": "r²SCAN+rVV10 by independent particles, moved to HSE06's gap, without excitons, local fields, phonons or spin–orbit coupling", "program": "our DFT code", "known_error": "We have no test with 4f electrons held in the core, and in our tests on 54 other crystals with direct gaps over 1.2 eV, it missed the refractive index measured below the gap by 3% on average."}, "notes": ["The 4f electrons of Nd are held in the core, so every transition from or to them is missing, and the real crystal can absorb light below these onsets.", "The onsets share the error of HSE06's gap. In our tests on six semiconductors with 4f electrons in the core, HSE06's gap was narrower than the measured one, mostly an edge of absorption, by 0.35 eV on average and by up to 0.6.", "Coordinates of k are in the reciprocal axes of the conventional cell.", "The remaining notes are on the crystal's structure and ground state.", "Nd is calculated as trivalent, with its 4f electrons held in the core, so their moment and levels are left out. Its PAW file is pslibrary's, regenerated with an added f projector that was set by agreement with VASP.", "The gap in r²SCAN+rVV10 is typically 20 to 30% too narrow, by our tests.", "With spin–orbit coupling a gap in r²SCAN+rVV10 is usually too narrow, so it needn't be nearer the real one than the gap without.", "The ground state's values with spin–orbit coupling are our DFT code's without it, plus the changes that VASP finds in r²SCAN, since our DFT code can't add it with our PAW files that hold 4f electrons in the core."], "caution": "Some of these results are doubtful; see the notes after them.", "structure": {"cell": {"a": 4.516, "c": 22.313}, "sites": [["Na", "3a", 0, 0, 0], ["Nd", "3b", 0, 0, 0.5], ["Te", "6c", 0, 0, 0.2477]], "relaxed_in": "r²SCAN+rVV10", "starting_structure": "a calculated one from the Open Quantum Materials Database"}, "values": {"refractive_index_at_long_wavelengths": 2.64, "electronic_permittivity": 6.96, "refractive_index_at_589_nm": 3.02, "refractive_index_at_589_nm_by_polarisation": {"across c": 3.12, "along c": 2.81}, "birefringence_at_long_wavelengths": 0.169, "birefringence_at_589_nm": 0.31, "abbe_number": null, "onset_of_direct_absorption_at_1_per_μm_eV": 2.74, "onset_above_band_gap_eV": 1.03, "onset_of_direct_absorption_at_10_per_μm_eV": 2.77, "direct_absorption_at_589_nm_per_μm": 0, "efficiency_of_an_ideal_solar_cell_0.5_μm_thick_by_direct_absorption_percent": 4.6}, "ground_state": {"method": "r²SCAN+rVV10", "program": "our DFT code", "energy_above_hull_meV_per_atom": 0, "magnetic_order_without_4f_moments": "none"}, "notes_on_the_results": {"notes": ["Every transition is moved up by 0.42 eV, which makes the least direct gap 2.74 eV, as in HSE06. The band gap in HSE06 is 1.71 eV, and without phonons nothing is absorbed between the two.", "The transition across r²SCAN+rVV10's least direct gap, at the zone-boundary point k = (0, 0.5, 1), is allowed: its Kane energy 2|p|²/m is 2.23 eV, as a mean over polarisations (3.3 across c and 0.00 along c). Another strong transition lies only 0.04 eV higher, and isn't counted.", "Up to 10 eV, the mean ε₂, smoothed by 0.1 eV, has peaks of 15 at 3.0 eV, 11 at 5.2 eV and 3.2 at 9.2 eV.", "The mean index rises by 0.5558 from 656 to 486 nm, for an Abbe number of 3.6, which doesn't count, since the crystal absorbs at or near those wavelengths.", "Sunlight (AM1.5G) offers 22.2 mA/cm² above the band gap of 1.71 eV, of which a film 500 nm thick on a mirror, with no reflection at its front, absorbs 3.7 by direct transitions. With only the radiative loss of a perfect absorber with that gap, a film's efficiency would be 4.6%. With so indirect a gap a real film also absorbs with a phonon's help, as silicon does, and could be far more efficient.", "Spin–orbit coupling, which is left out, narrows the least direct gap by an estimated 0.25 eV, and may move the onsets by as much.", "The remaining notes are on the crystal's structure and ground state.", "The ground state's band edges weren't searched for again with spin–orbit coupling, so its gap with that may be too wide."]}, "run_times": {"this_property": ["Our DFT code, HSE06 single point with band energies (4 atoms, 108 k-points, bands at 2 k-points): 28 s on 16 vCPUs (Intel Xeon).", "Our DFT code, r²SCAN+rVV10 single point with independent-particle optics (4 atoms, 108 k-points, 55 bands, k·p interpolation between the k-points): 43 s on 4 vCPUs (Intel Xeon).", "Our DFT code, r²SCAN+rVV10 single point with independent-particle optics (4 atoms, 108 k-points, 1 k-point for the optics, 14 empty bands): 19 s on 4 vCPUs (Intel Xeon).", "Together these used 12 vCPU-minutes."]}}